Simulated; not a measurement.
{"formula": "Tl2CuCdF6", "space_group": "I4/mmm", "property": "orbital make-up of the electronic states", "method": {"name": "r²SCAN+U (U = 3 eV on Cu), with Löwdin's projections of the states", "program": "our DFT code", "known_error": "In our tests on eleven compounds of Cr to Ni, VASP's U, which acts on other orbitals than our DFT code's, gave the d states 1 to 9 points more of the valence edge, in one made the lowest empty state another band's, and moved the d states' centre up by up to 0.4 eV and the anion's p down by up to 0.6 in the five where those were compared, while another choice of orbitals often changes a share by 10 to 60% of itself."}, "notes": ["Our DFT code projects the states on free atoms' orbitals, made orthogonal by Löwdin's method, and our own script averages over energy, so counts and shares are approximate.", "A shell's centre is the mean energy of the middle 80% of its filled states, over all its element's atoms, and its marks are the means around their 10% and 90% points. Its count includes its share of the bonds, so a formally empty shell has one too.", "What a shell has below the lowest energy that is counted, as in the 2s bands of N, O and F, is left out, so its count can be short.", "In our tests against measurement (in arXiv:1505.05245 and arXiv:2007.11150), r²SCAN put the d states of Zn and Cd 1.6 to 3.2 eV too high.", "Energies are from the valence-band top, and states are counted down to −12 eV, or −17 for Tl 6s and Cd 4d. A shell may have gaps between its marks, so its centre is a mean and needn't be a level. Weight in a distant band can pull a mark far out, and the centre too.", "The U lowers the filled states of the shell that it acts on and raises the empty ones, so these figures depend on its size.", "The shares of the highest filled and the lowest empty state are means over any states that are degenerate with them. Those within 0.3 eV can differ, since a flatter band nearby can outweigh that state.", "The rest of the states lies in shells that aren't named, such as most elements' outer s, or in no orbital, as between the atoms. Most metals' empty p shells aren't projected on, so their neighbours' counts and shares take in part of that weight.", "These states are calculated without spin–orbit coupling, which would split Tl 6p.", "The remaining notes are on the crystal's structure and ground state.", "In our tests on five chlorides and bromides, the gap in r²SCAN with a U was up to 1.5 eV too narrow. We have tested no fluoride, whose gap may be several eV too narrow.", "r²SCAN+U can choose the wrong magnetic order, or give one to a crystal that really has none.", "Where Cu is beyond divalent, the gap and the moments can be false: r²SCAN with a U gave both to LaCuO₃, whose films are paramagnetic metals (Wang et al., arXiv:2504.07369, 2025)."], "caution": "The crystal's structure or ground state is in some doubt; see the notes after the results.", "structure": {"cell": {"a": 5.899, "c": 8.902}, "sites": [["Tl", "4d", 0, 0.5, 0.25], ["Cu", "2a", 0, 0, 0], ["Cd", "2b", 0, 0, 0.5], ["F", "4e", 0, 0, 0.2555], ["F", "8h", 0.2311, 0.2311, 0]], "relaxed_in": "r²SCAN+U (U = 3 eV on Cu)", "starting_structure": "a calculated one from the Alexandria database"}, "values": {"filled_shells": {"Tl 6s": {"electrons_per_atom": 1.9, "centre_eV": -2.13, "lower_mark_eV": -4.6, "upper_mark_eV": -0.4}, "Tl 6p": {"electrons_per_atom": 0.5, "centre_eV": -3.08, "lower_mark_eV": -5.0, "upper_mark_eV": -1.6}, "Cu 3d": {"electrons_per_atom": 9.1, "centre_eV": -3.02, "lower_mark_eV": -5.3, "upper_mark_eV": -1.0}, "Cd 4d": {"electrons_per_atom": 9.9, "centre_eV": -5.99, "lower_mark_eV": -6.7, "upper_mark_eV": -3.2}, "F 2p": {"electrons_per_atom": 5.7, "centre_eV": -2.85, "lower_mark_eV": -5.2, "upper_mark_eV": -1.3}}, "shares_within_0.3_eV_of_the_valence_band_top_percent": {"F 2p": 47, "Cu 3d": 34, "Tl 6s": 13, "Cd 4d": 4, "the rest": 2}, "shares_within_0.3_eV_of_the_conduction_band_bottom_percent": {"Cu 3d": 76, "F 2p": 16, "Tl 6p": 1, "the rest": 5}, "shares_of_the_highest_filled_state_percent": {"F 2p": 50, "Cu 3d": 41, "Cd 4d": 7, "the rest": 2}, "shares_of_the_lowest_empty_state_percent": {"Cu 3d": 71, "F 2p": 17, "Tl 6p": 4, "Cd 4d": 1, "the rest": 8}}, "ground_state": {"method": "r²SCAN+U", "program": "our DFT code", "energy_above_hull_meV_per_atom": 5, "magnetic_order": "antiferromagnetic"}, "notes_on_the_results": {"notes": ["The remaining notes are on the crystal's structure and ground state.", "The electrons with a U may settle in several states, and this is the lowest that a search found in this cell."]}, "run_times": {"this_property": ["Our DFT code, r²SCAN+U single point with density of states (20 atoms, 48 k-points, 567-point k-mesh for the density of states, spin-polarised): 81 s on 16 vCPUs (Intel Xeon)."]}}